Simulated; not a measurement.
{"formula": "Sr2CoN2", "space_group": "I4/mmm", "property": "orbital make-up of the electronic states", "method": {"name": "r²SCAN, with Löwdin's projections of the states", "program": "our DFT code", "known_error": "In our tests on 61 crystals, our DFT code and VASP agreed within 0.05 eV on a centre and 1 point on a share nine times in ten, but another choice of orbitals often changes a share by 10 to 60% of itself, and typically moves a centre by 0.1 eV, or by 0.3 for an early metal's d and 0.7 for a metal's p."}, "notes": ["Our DFT code projects the states on free atoms' orbitals, made orthogonal by Löwdin's method, and our own script averages over energy, so counts and shares are approximate.", "A shell's centre is the mean energy of the middle 80% of its filled states, over all its element's atoms, and its marks are the means around their 10% and 90% points. Its count includes its share of the bonds, so a formally empty shell has one too.", "What a shell has below the lowest energy that is counted, as in the 2s bands of N, O and F, is left out, so its count can be short.", "Energies are from the valence-band top, and states are counted down to −12 eV. A shell may have gaps between its marks, so its centre is a mean and needn't be a level. Weight in a distant band can pull a mark far out, and the centre too.", "The shares of the highest filled and the lowest empty state are means over any states that are degenerate with them. Those within 0.3 eV can differ, since a flatter band nearby can outweigh that state.", "The rest of the states lies in shells that aren't named, such as most elements' outer s, or in no orbital, as between the atoms. Most metals' empty p shells aren't projected on, so their neighbours' counts and shares take in part of that weight.", "The empty d shell of Sr is projected on for the shares, and not for the counts.", "The d shell of Sr is wide enough to take in part of the neighbours' states, so its weight in the filled states can be too high.", "The remaining notes are on the crystal's structure and ground state.", "r²SCAN can choose the wrong magnetic order, or give one to a crystal that really has none."], "caution": "The crystal's structure or ground state is in some doubt; see the notes after the results.", "structure": {"cell": {"a": 3.829, "c": 12.648}, "sites": [["Sr", "4e", 0, 0, 0.3484], ["Co", "2a", 0, 0, 0], ["N", "4e", 0, 0, 0.1402]], "relaxed_in": "r²SCAN", "starting_structure": "a calculated one from the Materials Project"}, "values": {"filled_shells": {"Co 3d": {"electrons_per_atom": 7.2, "centre_eV": -2.94, "lower_mark_eV": -4.4, "upper_mark_eV": -1.0}, "N 2p": {"electrons_per_atom": 4.6, "centre_eV": -1.72, "lower_mark_eV": -3.8, "upper_mark_eV": -0.4}}, "shares_within_0.3_eV_of_the_valence_band_top_percent": {"N 2p": 57, "Co 3d": 26, "Sr 4d": 11, "the rest": 6}, "shares_within_0.3_eV_of_the_conduction_band_bottom_percent": {"Co 3d": 86, "Sr 4d": 6, "N 2p": 5, "the rest": 3}, "shares_of_the_highest_filled_state_percent": {"Co 3d": 47, "N 2p": 20, "Sr 4d": 6, "the rest": 27}, "shares_of_the_lowest_empty_state_percent": {"Co 3d": 85, "Sr 4d": 7, "N 2p": 5, "the rest": 4}}, "ground_state": {"method": "r²SCAN", "program": "our DFT code", "energy_above_hull_meV_per_atom": 0, "magnetic_order": "antiferromagnetic"}, "notes_on_the_results": {"notes": ["The remaining notes are on the crystal's structure and ground state.", "Without a U, the gap in r²SCAN of a compound with moments on an open d shell can be several times too narrow."]}, "run_times": {"this_property": ["Our DFT code, r²SCAN single point with density of states, 2 runs (10 atoms, 256 k-points, 1,800-point k-mesh for the density of states, spin-polarised): 38 to 39 s each on 16 vCPUs (AMD EPYC).", "Of these, the runs added for the analysis of the shells (methods run: r²SCAN) used 10 vCPU-minutes.", "Of these, the runs added for the analysis of the band edges (methods run: r²SCAN) used 10 vCPU-minutes.", "A calculation may also rest on runs that weren't added for it."]}}